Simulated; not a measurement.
{"step": "Hf(N(CH3)2)(NH)* + H* → Hf(NH)* + HN(CH3)2*", "face": "HfN(100)", "about": "Part of a network of reactions for the thermal atomic layer deposition of HfN on itself. The slab was cut from the crystal at rev-vdW-DF2's lattice (a = 4.529 Å), and is 6.9 Å thick, with its lowest 50% of atoms held and Hf and N outermost. In rev-vdW-DF2 it had the lowest surface energy of 6 endings with the film's own formula, of 6 low-index faces that aren't polar, each in its smallest cell. In rev-vdW-DF2's tests of this slab with Cl, CO and an adatom, a finer k-mesh than the energies' moved an energy of adsorption by up to 0.02 eV (1.1%), a wider cell (where the site was the same) by 0.01 eV (0.6%), and more held layers by 0.07 eV (3.0%), where the percentages are of those energies' mean size. Its low work function can bring the program's warning of density in the vacuum, but 7.5 Å more vacuum moved the energies of NH₃, NH₂ and Br by at most 0.001 eV (0.1% of their binding). Vibrations are taken on a rigid slab, so by the reduced mass the stretch of a bond to one of its N, other than H's, can be a quarter or more too low.", "method": "Plane-wave PAW DFT in our DFT code. rev-vdW-DF2 made the structures and vibrations, from starts that learned potentials proposed, and r²SCAN+rVV10, optB88-vdW and RPBE are single points on those structures. optB88-vdW is close kin to rev-vdW-DF2, so their agreement shows little, and RPBE has no dispersion, so it binds large fragments too weakly. A star marks what is adsorbed. Each fragment is alone in its cell on a clean face, where a film that grows is crowded and rough. Energies are electronic, with no zero-point energy unless they say so. The slab is Hf40N40, with its lowest 40 atoms held, in a cell of 1.03 nm² by 25 Å, with a dipole correction. Its k-mesh is 2×2 shifted for structures and 3×3 for energies, which are extrapolated from a Gaussian smearing of 0.2 eV. Each energy had a search for lower electronic states. rev-vdW-DF2's also tested for a magnet, and the other methods have spin only where it found one. Wavenumbers are with the slab held still, so by the reduced mass the stretch of a bond to one of its atoms is too low, by up to about half where that atom is much the lighter. Reactants and products are each at their lowest found, and apart, from runs that aren't among those timed here. Atoms count as bonded within 1.22 times the sum of their covalent radii plus 0.1 Å, and hollows of different stacking aren't told apart.", "search": "The learned potential PET-MAD began 18 scans and 40 guesses with the bonds half made, and refined the lowest. Another learned potential climbed from 32 copies of the lowest tops. DFT tried 2 of the lowest paths, and a lower one may exist. Moves between sites and conformers are taken to be faster than the step. One calculator jumped between all these structures, which is the likely cause of any warning on its trajectory's energy.", "known_errors": ["Against 15 barriers of small molecules on Ru, Rh, Ir and NiAl, derived from measurements (three are those of functionals that match molecular beams, one of them RPBE), the mean absolute error was 0.41 eV (46% of the mean size) in rev-vdW-DF2, 0.50 (55%) in r²SCAN+rVV10, 0.35 (39%) in optB88-vdW and 0.16 (18%) in RPBE. On average rev-vdW-DF2 put the 7 from the gas 0.56 eV (77%) too low, the 5 splittings on the surface 0.29 eV (31%) too low and the 3 recombinations 0.28 eV (22%) too high. In rev-vdW-DF2, 29 differences between them of over 0.2 eV (0.87 on average) were 58% off, and 86% had the right sign. So rev-vdW-DF2 missed our pass mark (0.2 eV and 25%, with differences under 50% off and 85% right in sign). RPBE met it. Trends between faces are barely tested. No measured case had a halogen, a precursor or a large ligand, or was on Mo or a silicide.", "In all 26 whole reactions that were checked against tabulated enthalpies (of metal halides, carbonyls and RuO₄), all four methods put the way from the gaseous precursor to the film too far uphill, by a mean 1.6 to 1.9 eV a molecule (47% to 57% of the mean size). Their spread doesn't show this error, and how it's shared among the steps is unknown.", "A random 162 steps were searched again on PET-MAD alone, about three times as hard and from another seed. In rev-vdW-DF2 its top was over 0.1 eV lower (about 14% of a typical barrier) in 24, and that much higher in 11. Only 10 of the lower ones were converged saddles that lead to the products, and those were at most 0.5 eV lower.", "As a test of the program alone, VASP made r²SCAN+rVV10 single points on the same structures for 1099 steps of smaller fragments without spin. Its barriers differed from our DFT code's by a mean 0.004 eV (0.6% of their mean size), and by at most 0.03."], "outcome": "The top is a saddle that was converged on DFT's forces, with a negative curvature along its mode. DFT relaxations from its two sides gave the structures before and after it. Those could stop at 0.05 eV/Å, so either may be a shelf and no true minimum. It's the highest point of a path of several stages, not all of which DFT followed.", "top_above_the_reactants_eV": {"rev-vdW-DF2": 2.27, "r²SCAN+rVV10": 2.7, "optB88-vdW": 2.42, "RPBE": 1.96, "range": "0.74 eV, 32% of their mean size (0.43 eV without RPBE)"}, "reaction_energy_eV": {"rev-vdW-DF2": 1.51, "r²SCAN+rVV10": 1.89, "optB88-vdW": 1.65, "RPBE": 1.5, "range": "0.39 eV, 24% of their mean size (0.38 eV without RPBE)", "signs": "agree"}, "rates": {"about": "By transition-state theory, at kT/h over the highest in free energy of the top and the two sides, with no tunnelling, diffusion or count of equivalent paths. Where two fragments meet, a constant is per site, and is to be multiplied by both coverages. The adsorbate's atoms vibrate harmonically on a rigid slab, with imaginary modes and those under 50 cm⁻¹ raised to that, which understates the entropy of what is loosely bound.", "°C": [200, 300, 400], "forward": {"rev-vdW-DF2_zero_point_change_to_the_top_eV": 0.12, "rev-vdW-DF2_prefactor_over_the_top_at_300_°C_per_s": "1.1e+14", "log10_rate_constant_per_s": {"rev-vdW-DF2": [-11.5, -7.0, -3.9], "r²SCAN+rVV10": [-16.0, -10.7, -7.0], "optB88-vdW": [-13.1, -8.3, -5.0], "RPBE": [-8.1, -4.2, -1.5], "range": [7.9, 6.5, 5.5], "range_without_RPBE": [4.5, 3.7, 3.1]}}, "backward": {"rev-vdW-DF2_zero_point_change_to_the_top_eV": -0.07, "rev-vdW-DF2_prefactor_over_the_top_at_300_°C_per_s": "1.5e+13", "log10_rate_constant_per_s": {"rev-vdW-DF2": [5.8, 7.1, 8.0], "r²SCAN+rVV10": [5.3, 6.7, 7.7], "optB88-vdW": [5.6, 7.0, 8.0], "RPBE": [9.1, 9.8, 10.4], "range": [3.8, 3.1, 2.7], "range_without_RPBE": [0.5, 0.4, 0.3]}}}, "in_rev-vdW-DF2": {"apart": {"Hf(N(CH3)2)(NH)*": "Hf to 4 Hf and 1 N; N to 1 Hf (×2)", "H*": "H to 1 Hf", "Hf(NH)*": "Hf to 4 Hf and 1 N; N to 1 Hf", "HN(CH3)2*": "N to 1 Hf"}, "along_the_path": {"before": {"eV_against_the_top_on_the_structures_mesh": -0.85, "parting_Hf1–N6_Å": 2.35, "forming_N6–H13_Å": 1.03, "bonded": "Hf to 4 Hf and 1 N; N to 1 Hf"}, "top": {"eV_against_the_top_on_the_structures_mesh": 0.0, "parting_Hf1–N6_Å": 3.34, "forming_N6–H13_Å": 1.04, "bonded": "Hf to 4 Hf and 1 N; N to 1 Hf"}, "after": {"eV_against_the_top_on_the_structures_mesh": -0.12, "parting_Hf1–N6_Å": 4.78, "forming_N6–H13_Å": 1.03, "bonded": "Hf to 4 Hf and 1 N; N to 1 Hf"}}, "at_the_top": {"bonds_to_the_slab_Å": {"Hf1–N(s)": [2.1], "Hf1–Hf(s)": [3.08, 3.11, 3.2, 3.24], "N11–Hf(s)": [2.13]}, "own_bonds_Å": {"C2–N6": 1.46, "N6–C7": 1.45, "Hf1–N11": 1.96}, "bader_charge_e": -0.26, "bader_charges_e": {"Hf1": 1.0, "C2": 0.34, "N6": -1.0, "C7": 0.34, "N11": -1.46}, "work_function_eV": {"clean": 2.87, "with_it": 2.85}, "d_band_centre_of_the_bonded_atoms_when_clean_eV": 1.44, "largest_move_of_a_slab_atom_Å": 0.22, "wavenumbers_cm-1": "65i 46 53 64 72 86 96 150 158 174 223 251 292 382 394 507 633 818 938 995 1054 1137 1140 1218 1369 1401 1404 1415 1433 1446 1453 2669 2830 2930 2956 2968 3000 3009 3417", "structure_Å": "Hf1 0.00 0.00 2.10; C2 3.40 -1.70 4.15; H3 4.22 -2.21 3.60; H4 2.54 -2.39 4.21; H5 3.75 -1.51 5.18; N6 2.98 -0.45 3.53; C7 4.09 0.44 3.25; H8 4.88 -0.03 2.61; H9 4.59 0.75 4.18; H10 3.72 1.34 2.74; N11 -0.95 -1.72 2.17; H12 -1.31 -2.26 2.96; H13 2.49 -0.67 2.64; Hf(s) 0.95 2.14 -0.08; Hf(s) 2.00 -0.98 -0.07; Hf(s) -2.15 1.12 -0.05; Hf(s) -1.13 -2.02 0.07; N(s) -0.09 0.05 0.00"}}, "run_times": ["a search for a fragment's poses with the learned potential PET-MAD (92 atoms): 546 s on 16 vCPUs (Intel Xeon).", "a search for a step's saddles with the learned potential PET-MAD (93 atoms): 1,929 s on 16 vCPUs (Intel Xeon).", "rev-vdW-DF2 search for a saddle and its ends in our DFT code, with the learned potential PET-MAD choosing the steps, 2 runs (93 atoms): 570 to 2,975 s each on 16 vCPUs (AMD EPYC, Intel Xeon).", "rev-vdW-DF2 relaxation of a slab in our DFT code (80 atoms): 41 s on 16 vCPUs (AMD EPYC).", "rev-vdW-DF2 single point on a slab in our DFT code, with a search for lower electronic states, 3 runs (80 to 93 atoms): 50 to 642 s each on 16 vCPUs (AMD EPYC, Intel Xeon).", "r²SCAN+rVV10 single point on a slab in our DFT code, with a search for lower electronic states, 2 runs (80 to 93 atoms): 185 to 244 s each on 16 vCPUs (AMD EPYC).", "optB88-vdW single point on a slab in our DFT code, with a search for lower electronic states, 2 runs (80 to 93 atoms): 68 to 117 s each on 16 vCPUs (AMD EPYC).", "RPBE single point on a slab in our DFT code, with a search for lower electronic states, 2 runs (80 to 93 atoms): 60 to 82 s each on 16 vCPUs (AMD EPYC).", "searches for saddles and their ends with a learned potential, and not DFT (93 atoms): 13 s on one shared H100.", "rev-vdW-DF2 force constants of an adsorbate by finite differences in our DFT code, 3 runs (93 atoms): 483 to 988 s each on 16 vCPUs (AMD EPYC)."]}